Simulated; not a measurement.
{"formula": "Mg2Ga4Al", "space_group": "I4/mmm", "property": "orbital make-up of the electronic states", "method": {"name": "r²SCAN, with Löwdin's projections of the states", "program": "our DFT code", "known_error": "In our tests on 61 crystals, our DFT code and VASP agreed within 0.05 eV on a centre and 1 point on a share nine times in ten, but another choice of orbitals often changes a share by 10 to 60% of itself, and typically moves a centre by 0.1 eV, or by 0.3 for an early metal's d and 0.7 for a metal's p."}, "notes": ["Our DFT code projects the states on free atoms' orbitals, made orthogonal by Löwdin's method, and our own script averages over energy, so counts and shares are approximate.", "A shell's centre is the mean energy of the middle 80% of its filled states, over all its element's atoms, and its marks are the means around their 10% and 90% points. Its count includes its share of the bonds, so a formally empty shell has one too.", "Energies are from the Fermi level, and states are counted down to −17 eV. A shell may have gaps between its marks, so its centre is a mean and needn't be a level. Weight in a distant band can pull a mark far out, and the centre too.", "Densities of states are of both spins, and are converged to about 5%, except beside narrow peaks and in dips. Those at the Fermi level are averaged over about 0.1 eV, so beside a steep edge they take in its tail.", "The rest of the states lies in shells that aren't named, such as most elements' outer s, or in no orbital, as between the atoms. Most metals' empty p shells aren't projected on, so their neighbours' counts and shares take in part of that weight."], "values": {"filled_shells": {"Ga 4s": {"electrons_per_atom": 1.2, "centre_eV": -6.47, "lower_mark_eV": -9.7, "upper_mark_eV": -2.1}, "Ga 4p": {"electrons_per_atom": 2.4, "centre_eV": -3.29, "lower_mark_eV": -7.9, "upper_mark_eV": -0.6}, "Al 3p": {"electrons_per_atom": 2.5, "centre_eV": -3.35, "lower_mark_eV": -7.8, "upper_mark_eV": -0.6}}, "states_at_the_fermi_level_per_eV_per_atom": 0.24, "mean_states_per_eV_per_atom_in_ranges_from_the_fermi_level": {"−1.5 to 0 eV": 0.36, "−0.3 to 0 eV": 0.28, "0 to 0.3 eV": 0.2, "0 to 1.5 eV": 0.27}, "shares_at_the_fermi_level_percent": {"Ga 4p": 64, "Al 3p": 16, "Ga 4s": 10, "the rest": 11}, "states_at_the_fermi_level_per_eV_per_atom_of_its_element": {"Ga 4s": 0.042, "Ga 4p": 0.26, "Al 3p": 0.26}}, "structure": {"cell": {"a": 8.644, "c": 7.005}, "sites": [["Mg", "8h", 0.2033, 0.2033, 0], ["Ga", "16n", 0, 0.2993, 0.3161], ["Al", "4e", 0, 0, 0.2089]], "relaxed_in": "r²SCAN", "starting_structure": "a calculated one, made by putting other elements into a structure from the Materials Project or the Crystallography Open Database and relaxing it with the learned potential PET-OMat"}, "ground_state": {"method": "r²SCAN", "program": "our DFT code", "energy_above_hull_meV_per_atom": 19, "magnetic_order": "none"}, "notes_on_the_results": {"notes": ["Within 1.5 eV of the Fermi level the density of states, per eV and atom and averaged over about 0.1 eV, is highest (0.46) at the lower end of that range. Within 1.5 eV of the Fermi level it is lowest (0.19) at +0.25 eV."]}, "run_times": {"this_property": ["Our DFT code, r²SCAN single point with density of states (14 atoms, 7×7×7 k-mesh, 12×12×12 k-mesh for the density of states): 34 s on 16 vCPUs (Intel Xeon)."]}}